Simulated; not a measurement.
{"series": "Pt adatoms on metals' bcc (100) faces", "what_changes": "the substrate's metal", "about": "These values are gathered from the members' own records, and the series may have further members that aren't given here. A pair of members is compared in the methods that have both. The methods disagree on it if two put it in opposite orders, each by more than any stated margin, and it's otherwise too close to tell if one is within that margin. Signs are counted likewise. A percentage is null where the mean size is within the margin. Agreement between methods doesn't show that they're right.", "quantities": [{"quantity": "adsorption energy, in eV", "methods_and_checks": ["Plane-wave PAW in the DFT code. Sites and paths were searched on a learned potential that was corrected to each member's first method, and were converged in every semilocal one, while any hybrid's values are single points. An adsorption energy is from the clean slab and the free atom, and is negative where the atom binds. Against 26 measured adsorption energies of metal atoms, nearly all on metals, r²SCAN+rVV10's median error is 26% (0.53 eV; always guessing the measured median gives 15%), and it binds too strongly in 21. That misses our mark of 10%."], "members": [{"member": "Fe(100)", "note": "Its own record lists a doubt.", "RPBE": -5.625, "r²SCAN+rVV10": -6.712}, {"member": "Nb(100)", "r²SCAN+rVV10": -7.657, "PBEsol": -7.879, "RPBE": -6.583}, {"member": "Mo(100)", "note": "Its own record lists a doubt.", "PBEsol": -7.34, "r²SCAN+rVV10": -7.024, "RPBE": -5.917}, {"member": "Ta(100)", "r²SCAN+rVV10": -7.949, "PBEsol": -8.129, "RPBE": -6.831}, {"member": "W(100)", "note": "Its own record lists a doubt.", "r²SCAN+rVV10": -7.254, "PBEsol": -7.582, "RPBE": -6.157}], "agreement": {"margin": 0.02, "all methods": {"on_each_member's_sign": {"agree": 5, "disagree": 0}, "on_each_pair's_order": {"agree": 10, "disagree": 0}}, "r²SCAN+rVV10 against RPBE": {"on_each_member's_sign": {"agree": 5, "disagree": 0}, "on_each_pair's_order": {"agree": 10, "disagree": 0}, "mean_difference": -1.1, "mean_absolute_difference_as_percent_of_the_mean_size": 17.6, "mean_absolute_difference_in_changes_between_members_as_percent_of_their_mean_size": 3.5}, "PBEsol against RPBE": {"on_each_member's_sign": {"agree": 4, "disagree": 0}, "on_each_pair's_order": {"agree": 6, "disagree": 0}, "mean_difference": -1.36, "mean_absolute_difference_as_percent_of_the_mean_size": 21.4, "mean_absolute_difference_in_changes_between_members_as_percent_of_their_mean_size": 16.2}}}, {"quantity": "barrier for hopping, in the easiest direction, in eV", "methods_and_checks": ["Plane-wave PAW in the DFT code. Sites and paths were searched on a learned potential that was corrected to each member's first method, and were converged in every semilocal one, while any hybrid's values are single points. A barrier for hopping is the highest saddle on the lowest route that was found from the adatom's lowest site to a copy of it, less that site's energy. On flat faces, mostly of metals, r²SCAN+rVV10's barriers have a median error of 26% against 87 measurements, which misses our mark of 20%."], "members": [{"member": "Nb(100)", "r²SCAN+rVV10": 1.357, "PBEsol": 1.355, "RPBE": 1.1}, {"member": "Mo(100)", "note": "Its own record lists a doubt.", "PBEsol": 1.044, "r²SCAN+rVV10": 0.946, "RPBE": 0.695}, {"member": "Ta(100)", "r²SCAN+rVV10": 1.455, "PBEsol": 1.442, "RPBE": 1.171}, {"member": "W(100)", "note": "Its own record lists a doubt.", "r²SCAN+rVV10": 0.842, "PBEsol": 1.021, "RPBE": 0.665}], "agreement": {"margin": 0.02, "all methods": {"on_each_member's_sign": {"agree": 4, "disagree": 0}, "on_each_pair's_order": {"agree": 6, "disagree": 0}}, "PBEsol against r²SCAN+rVV10": {"on_each_member's_sign": {"agree": 4, "disagree": 0}, "on_each_pair's_order": {"agree": 6, "disagree": 0}, "mean_difference": 0.0655, "mean_absolute_difference_as_percent_of_the_mean_size": 6.3, "mean_absolute_difference_in_changes_between_members_as_percent_of_their_mean_size": 30.0}, "RPBE against r²SCAN+rVV10": {"on_each_member's_sign": {"agree": 4, "disagree": 0}, "on_each_pair's_order": {"agree": 6, "disagree": 0}, "mean_difference": -0.242, "mean_absolute_difference_as_percent_of_the_mean_size": 21.1, "mean_absolute_difference_in_changes_between_members_as_percent_of_their_mean_size": 14.5}}}, {"quantity": "barrier for exchange with a surface atom, in eV", "methods_and_checks": ["Plane-wave PAW in the DFT code. Sites and paths were searched on a learned potential that was corrected to each member's first method, and were converged in every semilocal one, while any hybrid's values are single points. In an exchange the adatom takes a surface atom's place, and that atom becomes the adatom. On flat faces, mostly of metals, r²SCAN+rVV10's barriers have a median error of 26% against 87 measurements, which misses our mark of 20%."], "members": [{"member": "Nb(100)", "r²SCAN+rVV10": 1.32, "PBEsol": 1.221, "RPBE": 1.37}, {"member": "Mo(100)", "note": "Its own record lists a doubt.", "PBEsol": 0.919, "r²SCAN+rVV10": 1.099, "RPBE": 0.955}, {"member": "Ta(100)", "r²SCAN+rVV10": 2.015, "PBEsol": 1.903, "RPBE": 1.987}, {"member": "W(100)", "note": "Its own record lists a doubt.", "r²SCAN+rVV10": 1.379, "PBEsol": 1.234, "RPBE": 1.258}], "agreement": {"margin": 0.02, "all methods": {"on_each_member's_sign": {"agree": 4, "disagree": 0}, "on_each_pair's_order": {"agree": 5, "disagree": 1}}, "PBEsol against r²SCAN+rVV10": {"on_each_member's_sign": {"agree": 4, "disagree": 0}, "on_each_pair's_order": {"agree": 5, "disagree": 0, "too_close_to_tell": 1}, "mean_difference": -0.134, "mean_absolute_difference_as_percent_of_the_mean_size": 9.2, "mean_absolute_difference_in_changes_between_members_as_percent_of_their_mean_size": 9.8}, "RPBE against r²SCAN+rVV10": {"on_each_member's_sign": {"agree": 4, "disagree": 0}, "on_each_pair's_order": {"agree": 5, "disagree": 1}, "mean_difference": -0.0607, "mean_absolute_difference_as_percent_of_the_mean_size": 5.9, "mean_absolute_difference_in_changes_between_members_as_percent_of_their_mean_size": 24.0}}}, {"quantity": "barrier for hopping, in any other direction, in eV", "methods_and_checks": ["Plane-wave PAW in the DFT code. Sites and paths were searched on a learned potential that was corrected to each member's first method, and were converged in every semilocal one, while any hybrid's values are single points. A barrier for hopping is the highest saddle on the lowest route that was found from the adatom's lowest site to a copy of it, less that site's energy. On flat faces, mostly of metals, r²SCAN+rVV10's barriers have a median error of 26% against 87 measurements, which misses our mark of 20%."], "members": [{"member": "Mo(100)", "note": "Its own record lists a doubt.", "PBEsol": 1.088, "r²SCAN+rVV10": 1.104, "RPBE": 0.727}, {"member": "W(100)", "note": "Its own record lists a doubt.", "r²SCAN+rVV10": 0.888, "PBEsol": 1.063, "RPBE": 0.682}], "agreement": {"margin": 0.02, "all methods": {"on_each_member's_sign": {"agree": 2, "disagree": 0}, "on_each_pair's_order": {"agree": 1, "disagree": 0}}, "r²SCAN+rVV10 against PBEsol": {"on_each_member's_sign": {"agree": 2, "disagree": 0}, "on_each_pair's_order": {"agree": 1, "disagree": 0}, "mean_difference": -0.0795, "mean_absolute_difference_as_percent_of_the_mean_size": 8.9, "mean_absolute_difference_in_changes_between_members_as_percent_of_their_mean_size": 764.0}, "RPBE against PBEsol": {"on_each_member's_sign": {"agree": 2, "disagree": 0}, "on_each_pair's_order": {"agree": 1, "disagree": 0}, "mean_difference": -0.371, "mean_absolute_difference_as_percent_of_the_mean_size": 34.5, "mean_absolute_difference_in_changes_between_members_as_percent_of_their_mean_size": 80.0}}}]}